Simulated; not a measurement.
{"formula": "FeCo2", "space_group": "P-3m1", "property": "orbital make-up of the electronic states", "method": {"name": "r²SCAN, with Löwdin's projections of the states", "program": "our DFT code", "known_error": "In our tests on 61 crystals, our DFT code and VASP agreed within 0.05 eV on a centre and 1 point on a share nine times in ten, but another choice of orbitals often changes a share by 10 to 60% of itself, and typically moves a centre by 0.1 eV, or by 0.3 for an early metal's d and 0.7 for a metal's p."}, "notes": ["Our DFT code projects the states on free atoms' orbitals, made orthogonal by Löwdin's method, and our own script averages over energy, so counts and shares are approximate.", "A shell's centre is the mean energy of the middle 80% of its filled states, over all its element's atoms, and its marks are the means around their 10% and 90% points. Its count includes its share of the bonds, so a formally empty shell has one too.", "Energies are from the Fermi level, and states are counted down to −12 eV. A shell may have gaps between its marks, so its centre is a mean and needn't be a level. Weight in a distant band can pull a mark far out, and the centre too.", "Densities of states are of both spins, and are converged to about 5%, except beside narrow peaks and in dips. Those at the Fermi level are averaged over about 0.1 eV, so beside a steep edge they take in its tail.", "The rest of the states lies in shells that aren't named, such as most elements' outer s, or in no orbital, as between the atoms. Most metals' empty p shells aren't projected on, so their neighbours' counts and shares take in part of that weight.", "The remaining notes are on the crystal's structure and ground state.", "r²SCAN puts the magnetic metals Cr, Fe and Co too low in energy beside many of their compounds, so one that has been made can seem unstable, most of all where that element is among its competing phases.", "r²SCAN can give a metal moments that are too large, or that the real one lacks, and can choose the wrong order."], "caution": "The crystal's structure or ground state is in some doubt; see the notes after the results.", "structure": {"cell": {"a": 3.992, "c": 4.891}, "sites": [["Fe", "2d", "1/3", "2/3", 0.1689], ["Co", "1a", 0, 0, 0], ["Co", "1b", 0, 0, 0.5], ["Co", "2d", "1/3", "2/3", 0.6682]], "relaxed_in": "r²SCAN", "starting_structure": "a calculated one from the Alexandria database"}, "values": {"filled_shells": {"Fe 3d": {"electrons_per_atom": 6.7, "centre_eV": -3.35, "lower_mark_eV": -5.4, "upper_mark_eV": -1.6}, "Co 3d": {"electrons_per_atom": 7.7, "centre_eV": -3.13, "lower_mark_eV": -5.2, "upper_mark_eV": -1.5}}, "states_at_the_fermi_level_per_eV_per_atom": 0.82, "mean_states_per_eV_per_atom_in_ranges_from_the_fermi_level": {"−1.5 to 0 eV": 0.45, "−0.3 to 0 eV": 0.71, "0 to 0.3 eV": 0.84, "0 to 1.5 eV": 1.15}, "shares_at_the_fermi_level_percent": {"Co 3d": 64, "Fe 3d": 23, "the rest": 13}, "states_at_the_fermi_level_per_eV_per_atom_of_its_element": {"Fe 3d": 0.58, "Co 3d": 0.78}}, "ground_state": {"method": "r²SCAN", "program": "our DFT code", "energy_above_hull_meV_per_atom": 22, "magnetic_order": "ferromagnetic"}, "notes_on_the_results": {"notes": ["Within 1.5 eV of the Fermi level the density of states, per eV and atom and averaged over about 0.1 eV, is highest (2.05) at +1.40 eV. Within 1.5 eV of the Fermi level it is lowest (0.17) at −0.65 eV.", "The remaining notes are on the crystal's structure and ground state.", "Another structure of this formula, one from Alexandria in space group P4/mmm, lies 10 meV per atom below the crystal."]}, "run_times": {"this_property": ["Our DFT code, r²SCAN single point with density of states (6 atoms, 700 k-points, 5,054-point k-mesh for the density of states, spin-polarised): 33 s on 16 vCPUs (AMD EPYC)."]}}